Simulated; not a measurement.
{"molecule": "MnO(OH)", "what": "How hydroxooxomanganese ionises, takes up an electron and breaks into ions, in the gas", "formula": "HMnO2", "ligands": {"OH": "hydroxo"}, "about": "Each species is calculated as one molecule in vacuum, in its lowest form found. Molecules are chosen to fill series, and some have never been made.", "series": ["The ions of MO(OH), in the gas", "The ions of Mn(O)X, in the gas", "The ions of MnO(OH)ₙ, in the gas", "Ions by the loss of O from MO(OH), in the gas", "Ions by the loss of O from Mn(O)X, in the gas", "Ions by the loss of O from MnO(OH)ₙ, in the gas", "Ions by the loss of OH from MO(OH), in the gas", "Ions by the loss of X from Mn(O)X, in the gas"], "method": {"program": "PySCF 2.15.1, with density fitting. Our own code converges most of its orbitals, by direct minimisation, moves the atoms, and does some of its sums in a faster order.", "structures": "Relaxed in ωB97X-D3(BJ) and def2-TZVP (def2-SVP on C and H past 12 atoms), with core potentials beyond Kr, and with diffuse s and p functions for an anion. Differences of its forces gave the harmonic vibrations. Hirshfeld's charges and spins rest on spherical, spin-restricted Hartree–Fock atoms in their ground configurations, with fractional fillings.", "search": "A neutral's shapes, conformers and spins were searched with the learned potential OrbMol-v2, and then with DFT. Each ion was relaxed in its likely spins, first in def2-SVP, from the neutral's structure, from forms that the potential proposed and, with up to 8 atoms, from stretched and bent ones. It's the lowest form that any start reached, even if its bonds changed. Other isomers weren't searched for, and may lie lower.", "energies": "Differences of single points on those structures, with all electrons and scalar relativity (X2C), in x2c-TZVPPall with diffuse s, p and d functions (on H, x2c-TZVPall with a diffuse s). Each electronic state is the lowest found in ωB97X-D3(BJ), and the other methods start from it. Open shells are unrestricted, and so is a singlet where that was found to lower it. The main method is ωB97M-V, whose VV10 term is added after convergence, and B2GP-PLYP is a double hybrid. Each species has the spin that is lowest in ωB97M-V, unless all three other functionals put another lower. PBE0, and r²SCAN more so, tend to spread a hole or an extra electron too widely, which makes such ions too stable. An anion counts only if it holds its electron, in ωB97M-V and at its own structure, since the energy of one that doesn't depends on the basis.", "CCSD(T)": "On BHandHLYP's determinant of the same state, in x2c-QZVPPall with diffuse s to f functions (on H, x2c-TZVPPall with diffuse s and p). The empty orbitals are cut to the natural ones with fillings over about 10⁻⁴, and MP2 adds the rest. The valence is correlated, with the outer core of groups 1 to 12 and the filled d shell of groups 13 and 14. It isn't extrapolated to a complete basis.", "shared_terms": "Every method's value includes the same spin–orbit shift, from two-component X2C with Boettger's screening, in a split-valence basis, with 30% exact and 70% non-collinear Slater exchange, whose spin part is scaled where a transition metal's spin would otherwise change. In tests that scaling itself lowered a state by up to 0.14 eV (2% of an ionisation energy), and which states had it isn't recorded. The shift can also miss much of a degenerate level's lowering, which matters most in small radicals of heavy metals. Adiabatic values and thresholds are for 0 K, with the same unscaled zero-point energies. Vertical ones have none. An affinity is positive where the anion lies below the neutral.", "neutrals_whose_search_was_refined_in_PBE0-D3(BJ)_in_dft": ["OH"]}, "checks_against_measurements": ["On 24 measured vertical ionisation energies of transition metals' compounds (d⁰ and d¹⁰ halides and oxides, metallocenes and two carbonyls), ωB97M-V is off by a mean of 0.22 eV (2.3%), which passes the limit of 5% that was set beforehand, as do its trends. It had no case like this one, so this counts as unchecked.", "On 23 measured adiabatic ionisation energies of transition metals' compounds (small oxides, carbonyls, Cp compounds and three monofluorides), ωB97M-V is off by a mean of 0.22 eV (2.9%), which passes the limit of 5% that was set beforehand, as do its trends. It had no case like this one, so this counts as unchecked.", "On 36 measured adiabatic electron affinities of transition metals' compounds (mostly oxides and carbonyls, with only two halides), ωB97M-V is off by a mean of 0.20 eV (9.8%), which passes the limit of 12% that was set beforehand, as do its trends. It had no case like this one, so this counts as unchecked.", "On 14 measured vertical detachment energies (two thirds of them of metal halides' closed-shell anions), ωB97M-V is off by a mean of 0.13 eV (2.7%), but that is too few to judge. It gave no value for 1 more. Its mean signed error is -2.0%, and its largest is 0.22 eV. Its differences between related molecules are 17% off, and 5 of the 5 that are clearly not zero have the right sign. The other methods' mean errors are PBE0-D3(BJ) 11.1% on 14, r²SCAN-D4 15.0% on 14, B2GP-PLYP-D3(BJ) 5.4% on 14, CCSD(T) 1.2% on 14.", "On 16 measured thresholds of dissociative ionisation (of halomethanes, three hydrides and three carbonyls), ωB97M-V is off by a mean of 0.25 eV (2.1%), which passes the limit of 3% that was set beforehand, as do its trends. It had no case like this one, so this counts as unchecked.", "Vertical affinities and the other thresholds have no check of their own."], "check_of_the_search": "120 of these molecules, of up to 25 atoms, were drawn at random and calculated again from other starts, with twice the search. Of 63 main-group ones, 59 kept their ionisation energies and adiabatic affinity within 0.05 eV (about 0.5% of an ionisation energy), and in 1 a value changed by over 0.2 eV or only one search found the ion. Of 57 with a transition metal, 54 kept their ionisation energies and adiabatic affinity within 0.05 eV (about 0.5% of an ionisation energy), and in none a value changed by over 0.2 eV or only one search found the ion.", "check_in_a_second_code": "Psi4 1.11 repeated ωB97M-V's single points for 56 small molecules drawn at random, from its own first guess and with no search for the electronic state. Of 99 adiabatic ionisation energies and affinities, 88 agree within 0.02 eV (about 0.2% of an ionisation energy, or 1% of an affinity), and 9 differ by over 0.1 eV. In 8 of those Psi4's total energies are the higher, as they would be if it stopped in a higher state. The median difference is 0.3 meV. ", "doubts": ["Some of these results are doubtful; see the notes after them."], "ionisation": {"vertical_ionisation_energy": {"eV": {"ωB97M-V": 9.99, "PBE0-D3(BJ)": 9.76, "r²SCAN-D4": 9.48, "B2GP-PLYP-D3(BJ)": 10.15, "CCSD(T)": 9.96}, "agreement": "They agree on its sign, and span 0.67 eV (7% of ωB97M-V's).", "of_which_eV": {"spin–orbit": 0.0}}, "adiabatic_ionisation_energy": {"eV": {"ωB97M-V": 9.48, "PBE0-D3(BJ)": 9.39, "r²SCAN-D4": 8.92, "B2GP-PLYP-D3(BJ)": 9.67, "CCSD(T)": 9.36}, "agreement": "They agree on its sign, and span 0.75 eV (8% of ωB97M-V's).", "of_which_eV": {"zero-point": 0.04, "spin–orbit": 0.0}}, "the_ion's_relaxation_from_the_neutral's_structure_in_ωB97M-V_eV": -0.55, "the_orbital_that_is_emptied_in_ωB97M-V": {"percent_on": {"O 2p": 88, "Mn 3d": 10}, "rms_radius_Å": 1.2, "without_that_electron_it_is_a": "quartet"}}, "attachment": {"vertical_electron_affinity": {"eV": {"ωB97M-V": 1.8, "PBE0-D3(BJ)": 1.74, "r²SCAN-D4": 1.77, "B2GP-PLYP-D3(BJ)": 2.08, "CCSD(T)": 1.98}, "agreement": "They agree on its sign, and span 0.34 eV (19% of ωB97M-V's).", "of_which_eV": {"spin–orbit": 0.0}}, "adiabatic_electron_affinity": {"eV": {"ωB97M-V": 1.95, "PBE0-D3(BJ)": 1.9, "r²SCAN-D4": 1.94, "B2GP-PLYP-D3(BJ)": 2.22, "CCSD(T)": 2.1}, "agreement": "They agree on its sign, and span 0.32 eV (16% of ωB97M-V's).", "of_which_eV": {"zero-point": -0.01, "spin–orbit": 0.0}}, "anion's_vertical_detachment_energy": {"eV": {"ωB97M-V": 2.14, "PBE0-D3(BJ)": 2.08, "r²SCAN-D4": 2.08, "B2GP-PLYP-D3(BJ)": 2.43, "CCSD(T)": 2.28}, "agreement": "They agree on its sign, and span 0.35 eV (16% of ωB97M-V's).", "of_which_eV": {"spin–orbit": 0.0}}, "the_ion's_relaxation_from_the_neutral's_structure_in_ωB97M-V_eV": -0.16, "the_extra_electron's_orbital_in_the_relaxed_anion_in_ωB97M-V": {"percent_on": {"O 2p": 82, "Mn 3d": 12, "beyond the free atoms' filled and partly filled shells": 6}, "rms_radius_Å": 1.3, "without_that_electron_it_is_a": "quintet"}}, "breaking": {"a_threshold_is": "The least energy that an electron has to bring, for two parts at rest in their lowest forms. An ion can appear later than that, since no barrier or rate of breaking is calculated, and attachment happens only at the molecule's resonances, which aren't calculated either. A negative threshold means that the step gives out energy. To break a bond into neutrals or an ion pair, an electron usually has to excite the molecule first, which can take several eV more than the energy given. Only the breaks that are listed were calculated, and another, such as one within a ligand or the loss of H2 or HX, may need less.", "breaks": [{"parts": [{"species": "Mn(OH)", "name": "hydroxomanganese", "spins": {"Mn(OH)": "septet", "Mn(OH)⁺": "sextet", "Mn(OH)⁻": "sextet"}, "in_ωB97M-V_eV": {"adiabatic ionisation energy": 7.36, "adiabatic electron affinity": 1.11}}, {"species": "O", "name": "oxygen atom", "spins": {"O": "triplet", "O⁺": "quartet", "O⁻": "doublet"}, "in_ωB97M-V_eV": {"adiabatic ionisation energy": 13.79, "adiabatic electron affinity": 1.47}}], "thresholds": [{"bond dissociation energy at 0 K": "MnO(OH) → Mn(OH) + O", "eV": {"ωB97M-V": 4.15, "PBE0-D3(BJ)": 4.08, "r²SCAN-D4": 4.45, "B2GP-PLYP-D3(BJ)": 3.88, "CCSD(T)": 4.09}, "agreement": "They agree on its sign, and span 0.57 eV (14% of ωB97M-V's).", "of_which_eV": {"zero-point": -0.06, "spin–orbit": 0.0}}, {"dissociative ionisation": "e⁻ + MnO(OH) → Mn(OH)⁺ + O + 2 e⁻", "eV": {"ωB97M-V": 11.51, "PBE0-D3(BJ)": 11.56, "r²SCAN-D4": 12.01, "B2GP-PLYP-D3(BJ)": 11.33, "CCSD(T)": 11.62}, "agreement": "They agree on its sign, and span 0.68 eV (6% of ωB97M-V's).", "of_which_eV": {"zero-point": -0.05, "spin–orbit": 0.0}, "dissociation_energy_of_MnO(OH)⁺_into_these_in_ωB97M-V_eV": 2.03}, {"dissociative ionisation": "e⁻ + MnO(OH) → Mn(OH) + O⁺ + 2 e⁻", "eV": {"ωB97M-V": 17.93, "PBE0-D3(BJ)": 17.91, "r²SCAN-D4": 18.14, "B2GP-PLYP-D3(BJ)": 17.53, "CCSD(T)": 17.59}, "agreement": "They agree on its sign, and span 0.61 eV (3% of ωB97M-V's).", "of_which_eV": {"zero-point": -0.06, "spin–orbit": 0.0}, "dissociation_energy_of_MnO(OH)⁺_into_these_in_ωB97M-V_eV": 8.46}, {"dissociative attachment": "e⁻ + MnO(OH) → Mn(OH)⁻ + O", "eV": {"ωB97M-V": 3.04, "PBE0-D3(BJ)": 3.26, "r²SCAN-D4": 3.71, "B2GP-PLYP-D3(BJ)": 2.94, "CCSD(T)": 3.09}, "agreement": "They agree on its sign, and span 0.77 eV (25% of ωB97M-V's).", "of_which_eV": {"zero-point": -0.06, "spin–orbit": 0.0}, "dissociation_energy_of_MnO(OH)⁻_into_these_in_ωB97M-V_eV": 4.99}, {"dissociative attachment": "e⁻ + MnO(OH) → Mn(OH) + O⁻", "eV": {"ωB97M-V": 2.68, "PBE0-D3(BJ)": 2.72, "r²SCAN-D4": 2.96, "B2GP-PLYP-D3(BJ)": 2.51, "CCSD(T)": 2.7}, "agreement": "They agree on its sign, and span 0.45 eV (17% of ωB97M-V's).", "of_which_eV": {"zero-point": -0.06, "spin–orbit": 0.0}, "dissociation_energy_of_MnO(OH)⁻_into_these_in_ωB97M-V_eV": 4.63}, {"ion pair": "e⁻ + MnO(OH) → Mn(OH)⁺ + O⁻ + e⁻", "eV": {"ωB97M-V": 10.04, "PBE0-D3(BJ)": 10.19, "r²SCAN-D4": 10.52, "B2GP-PLYP-D3(BJ)": 9.96, "CCSD(T)": 10.23}, "agreement": "They agree on its sign, and span 0.56 eV (6% of ωB97M-V's).", "of_which_eV": {"zero-point": -0.05, "spin–orbit": 0.0}}]}, {"parts": [{"species": "MnO", "name": "manganese monoxide", "spins": {"MnO": "sextet", "MnO⁺": "quintet", "MnO⁻": "quintet"}, "in_ωB97M-V_eV": {"adiabatic ionisation energy": 8.49, "adiabatic electron affinity": 1.48}}, {"species": "OH", "name": "hydroxyl radical", "spins": {"OH": "doublet", "OH⁺": "triplet", "OH⁻": "singlet"}, "in_ωB97M-V_eV": {"adiabatic ionisation energy": 12.98, "adiabatic electron affinity": 1.7}}], "thresholds": [{"bond dissociation energy at 0 K": "MnO(OH) → MnO + OH", "eV": {"ωB97M-V": 3.75, "PBE0-D3(BJ)": 3.55, "r²SCAN-D4": 3.43, "B2GP-PLYP-D3(BJ)": 3.87, "CCSD(T)": 3.74}, "agreement": "They agree on its sign, and span 0.44 eV (12% of ωB97M-V's).", "of_which_eV": {"zero-point": -0.07, "spin–orbit": 0.0}}, {"dissociative ionisation": "e⁻ + MnO(OH) → MnO⁺ + OH + 2 e⁻", "eV": {"ωB97M-V": 12.23, "PBE0-D3(BJ)": 12.18, "r²SCAN-D4": 12.39, "B2GP-PLYP-D3(BJ)": 12.2, "CCSD(T)": 12.4}, "agreement": "They agree on its sign, and span 0.22 eV (2% of ωB97M-V's).", "of_which_eV": {"zero-point": -0.09, "spin–orbit": 0.0}, "dissociation_energy_of_MnO(OH)⁺_into_these_in_ωB97M-V_eV": 2.76}, {"dissociative ionisation": "e⁻ + MnO(OH) → MnO + OH⁺ + 2 e⁻", "eV": {"ωB97M-V": 16.72, "PBE0-D3(BJ)": 16.51, "r²SCAN-D4": 16.42, "B2GP-PLYP-D3(BJ)": 16.8, "CCSD(T)": 16.66}, "agreement": "They agree on its sign, and span 0.38 eV (2% of ωB97M-V's).", "of_which_eV": {"zero-point": -0.11, "spin–orbit": 0.0}, "dissociation_energy_of_MnO(OH)⁺_into_these_in_ωB97M-V_eV": 7.24}, {"dissociative attachment": "e⁻ + MnO(OH) → MnO⁻ + OH", "eV": {"ωB97M-V": 2.27, "PBE0-D3(BJ)": 2.38, "r²SCAN-D4": 2.34, "B2GP-PLYP-D3(BJ)": 2.31, "CCSD(T)": 2.37}, "agreement": "They agree on its sign, and span 0.11 eV (5% of ωB97M-V's).", "of_which_eV": {"zero-point": -0.08, "spin–orbit": 0.0}, "dissociation_energy_of_MnO(OH)⁻_into_these_in_ωB97M-V_eV": 4.22}, {"dissociative attachment": "e⁻ + MnO(OH) → MnO + OH⁻", "eV": {"ωB97M-V": 2.04, "PBE0-D3(BJ)": 1.98, "r²SCAN-D4": 1.82, "B2GP-PLYP-D3(BJ)": 2.13, "CCSD(T)": 1.96}, "agreement": "They agree on its sign, and span 0.31 eV (15% of ωB97M-V's).", "of_which_eV": {"zero-point": -0.07, "spin–orbit": 0.0}, "dissociation_energy_of_MnO(OH)⁻_into_these_in_ωB97M-V_eV": 4.0}, {"ion pair": "e⁻ + MnO(OH) → MnO⁺ + OH⁻ + e⁻", "eV": {"ωB97M-V": 10.53, "PBE0-D3(BJ)": 10.61, "r²SCAN-D4": 10.78, "B2GP-PLYP-D3(BJ)": 10.46, "CCSD(T)": 10.62}, "agreement": "They agree on its sign, and span 0.32 eV (3% of ωB97M-V's).", "of_which_eV": {"zero-point": -0.09, "spin–orbit": 0.0}}]}], "notes": ["In ωB97M-V the lowest dissociative ionisation here is e⁻ + MnO(OH) → Mn(OH)⁺ + O + 2 e⁻, at 11.51 eV. It's the lowest in the other methods too.", "In ωB97M-V the lowest dissociative attachment here is e⁻ + MnO(OH) → MnO + OH⁻, at 2.04 eV. It's the lowest in the other methods too."]}, "structures": [{"species": "MnO(OH)", "spin": "quintet", "⟨S²⟩_in_ωB97M-V": 6.72, "spins_relaxed": ["singlet", "triplet", "quintet"], "starts_relaxed": {"by the learned potential": 38, "by DFT": 15}, "in_ωB97X-D3(BJ)": {"parts": [{"part": "Mn", "count": 1, "Hirshfeld_charge_e": 0.61, "Hirshfeld_spin": 4.54}, {"part": "O", "count": 1, "distances_Å": {"Mn–O": 1.764}, "Hirshfeld_charge_e": -0.34, "Hirshfeld_spin": -0.67}, {"part": "OH", "count": 1, "distances_Å": {"Mn–O": 1.813}, "Hirshfeld_charge_e": -0.27, "Hirshfeld_spin": 0.13}], "angles_degrees": {"O–Mn–O": [178]}, "zero_point_energy_eV": 0.363, "harmonic_wavenumbers_cm⁻¹": "77 125 411 534 732 3980", "atoms_Å": "Mn 0.000 0.000 0.000; O -1.320 1.071 -0.472; O 1.359 -1.064 0.554; H 1.928 -1.729 0.172"}}, {"species": "MnO(OH)⁺", "spin": "quartet", "⟨S²⟩_in_ωB97M-V": 4.38, "spins_relaxed": ["doublet", "quartet", "sextet"], "starts_relaxed": {"by the learned potential": 54, "by DFT": 16}, "in_ωB97X-D3(BJ)": {"parts": [{"part": "Mn", "count": 1, "Hirshfeld_charge_e": 1.01, "Hirshfeld_spin": 3.56}, {"part": "O", "count": 1, "distances_Å": {"Mn–O": 1.62}, "Hirshfeld_charge_e": -0.05, "Hirshfeld_spin": -0.68}, {"part": "OH", "count": 1, "distances_Å": {"Mn–O": 1.691}, "Hirshfeld_charge_e": 0.03, "Hirshfeld_spin": 0.11}], "angles_degrees": {"O–Mn–O": [119]}, "zero_point_energy_eV": 0.405, "harmonic_wavenumbers_cm⁻¹": "175 414 593 698 860 3795", "atoms_Å": "Mn 0.000 0.000 0.000; O 1.106 1.180 -0.096; O -1.559 0.298 -0.582; H -1.999 1.057 -0.993"}}, {"species": "MnO(OH)⁻", "spin": "sextet", "⟨S²⟩_in_ωB97M-V": 8.77, "spins_relaxed": ["doublet", "quartet", "sextet"], "starts_relaxed": {"by the learned potential": 26, "by DFT": 7}, "in_ωB97X-D3(BJ)": {"parts": [{"part": "Mn", "count": 1, "Hirshfeld_charge_e": 0.14, "Hirshfeld_spin": 4.69}, {"part": "O", "count": 1, "distances_Å": {"Mn–O": 1.712}, "Hirshfeld_charge_e": -0.71, "Hirshfeld_spin": 0.2}, {"part": "OH", "count": 1, "distances_Å": {"Mn–O": 1.951}, "Hirshfeld_charge_e": -0.44, "Hirshfeld_spin": 0.1}], "angles_degrees": {"O–Mn–O": [178]}, "zero_point_energy_eV": 0.371, "harmonic_wavenumbers_cm⁻¹": "114 119 498 531 805 3915", "atoms_Å": "Mn 0.000 0.000 0.000; O -1.244 0.968 -0.669; O 1.435 -1.052 0.800; H 1.563 -1.964 0.536"}}], "notes_on_the_results": {"doubts": ["In ωB97M-V, MnO(OH) is a mixture of spins (⟨S²⟩ is 6.72, against 6.00 for a pure quintet), and no energy is corrected for that.", "In ωB97M-V, MnO(OH)⁺ is a mixture of spins (⟨S²⟩ is 4.38, against 3.75 for a pure quartet), and no energy is corrected for that.", "In ωB97M-V, MnO⁺ is a mixture of spins (⟨S²⟩ is 6.81, against 6.00 for a pure quintet), and no energy is corrected for that.", "In the reference determinant of CCSD(T), MnO⁻ is a mixture of spins (⟨S²⟩ is 6.64, against 6.00 for a pure quintet), which makes CCSD(T) and B2GP-PLYP-D3(BJ) less sure.", "In ωB97M-V, MnO(OH)⁺ at the neutral's structure is a mixture of spins (⟨S²⟩ is 5.00, against 3.75 for a pure quartet), and no energy is corrected for that.", "In ωB97M-V, MnO(OH) at the anion's structure is a mixture of spins (⟨S²⟩ is 6.66, against 6.00 for a pure quintet), and no energy is corrected for that."]}, "run_times": ["search over shapes, conformers and spins, with the learned potential OrbMol-v2, 3 runs (2 to 4 atoms): 13 to 21 s each on 4 vCPUs (AMD EPYC).", "ωB97X-D3(BJ) relaxations of a neutral species, with its vibrations, and its single points in four functionals and with spin–orbit coupling, and its ions at that structure, its Hartree–Fock orbitals and its dipole in small fields, in PySCF, 5 runs (1 to 4 atoms): 21 to 804 s each on 4 vCPUs (AMD EPYC).", "CCSD(T) in a quadruple-zeta basis, in PySCF, 12 runs (2 to 4 atoms): 31 to 247 s each on 8 vCPUs (AMD EPYC, Intel Xeon).", "search over the ions' shapes, conformers and spins, with the learned potential OrbMol-v2, 2 runs (3 to 4 atoms): 29 to 34 s each on 4 vCPUs (AMD EPYC).", "ωB97X-D3(BJ) relaxations of a cation, with its vibrations, and its single points in four functionals and with spin–orbit coupling, in PySCF, 5 runs (1 to 4 atoms): 7 to 607 s each on 4 vCPUs (AMD EPYC).", "ωB97X-D3(BJ) relaxations of an anion, with its vibrations, and its single points in four functionals and with spin–orbit coupling, in PySCF, 5 runs (1 to 4 atoms): 10 to 232 s each on 4 vCPUs (AMD EPYC).", "CCSD(T) in a quadruple-zeta basis, in PySCF, 6 runs (1 to 2 atoms): 5 to 10 s each on 4 vCPUs (AMD EPYC)."]}